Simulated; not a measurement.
{"material": "ZnSe₀.₆₈₇₅Te₀.₃₁₂₅/Ge₀.₈₇₅Sn₀.₁₂₅ on AlAs₀.₈₁₂₅Sb₀.₁₈₇₅(110)", "family": "junctions between semiconductors of different families", "design": {"substrate": "AlAs0.8125Sb0.1875", "face": "110", "first": "ZnSe0.6875Te0.3125", "second": "Ge0.875Sn0.125"}, "junction": "ZnSe₀.₆₈₇₅Te₀.₃₁₂₅/Ge₀.₈₇₅Sn₀.₁₂₅ on AlAs₀.₈₁₂₅Sb₀.₁₈₇₅(110)", "substrate": "AlAs0.8125Sb0.1875", "face": "110", "method": "VASP. Each layer is strained to the substrate's lattice and relaxed in r²SCAN+rVV10. Its band edges are HSE06's, plus the shift that spin–orbit coupling gives the valence edge in r²SCAN. A superlattice of the two, relaxed in r²SCAN, lines them up. An alloy's conduction edge is the centre of its lowest unfolded valley. Its valence edge comes from the centre of its cell's three top levels, split again by the standard three-band formula, with its parents' calculated splitting under this strain and the cell's own strength of spin–orbit coupling.", "check_against_measurements": {"summary": "Against 14 measured junctions between families, the barrier for holes missed by 0.38 eV on average and by up to 0.75. Ten have germanium or its tin alloy as one side, six of them from one laboratory, and all ten steps came out too large in size. Only two join a III–V to a II–VI, and both came out about 0.2 eV too small. The other two, with silicon and copper chloride, came out 0.6 eV too small, and silicon-rich layers were left out of these rules after that was seen. Ten were measured on (001), where the offset depends on the interface's make-up, and all were calculated on (110). Barriers for electrons missed by 0.34 on average, their changes were no better than predicting none, and the gaps weren't scored.", "properties": {"barrier for holes": {"bar": "missed, with values 0.38 eV off on average against a bar of 0.34, though its error in a change is 0.17 where predicting no change has 0.49", "least_change_taken_as_resolved": "0.65 eV"}}, "failed": {"barrier for electrons": "an error in a change of 0.34 eV, against a bar of 0.17 and 0.33 for predicting no change"}}, "limits": "The atoms are at rest and the interfaces abrupt. Each layer is taken as coherent and uniform, whether or not it could be grown so. This method's gaps are mostly too small, by up to about 0.3 eV in cubic III–V compounds, 0.5 in cubic II–VI ones and 0.9 in ZnO, so it can close a narrow gap that is really open. Real interfaces between families mix and dope each other, which is left out. Against the centre of the top levels in cells of 256 atoms, in r²SCAN without spin–orbit coupling, an alloy's valence edge was mostly within 0.04 eV, but up to 0.12 too low in alloys of very unlike anions, whose highest, partly localised level lay up to 0.18 above it. The small cell also mixes the valleys, so the conduction edge can lie 0.3 eV above the cell's lowest level, and is then uncertain by about 0.1.", "definition": "A barrier is the step in energy that a carrier meets in passing from the first layer into the second, as the mean of the superlattice's two interfaces. For electrons it is the second layer's conduction edge less the first's, and for holes the first layer's valence edge less the second's.", "barriers_eV": {"HSE06": {"electrons": -0.375, "holes": -1.294}, "HSE06 with spin–orbit coupling": {"electrons": -0.375, "holes": -1.222}}, "alignment_as_calculated": "of type I, with both carriers in the second layer, though its smaller barrier is near enough to zero for the method's error to change the type", "first_layer": {"material": "ZnSe0.6875Te0.3125", "cell": "one special quasirandom structure of 32 atoms", "unstrained_a_by_Vegards_law_A": 5.785, "mean_strain_in_plane_percent": -0.45, "strain_along_growth_axis_percent": 0.41, "mean_tensile_stress_in_plane_GPa": -0.5, "mean_bond_lengths_A": {"Zn–Se": 2.461, "Zn–Te": 2.595}, "band_gap_eV": {"HSE06": 2.056, "HSE06 with spin–orbit coupling": 1.869}, "HSE06_valleys_above_conduction_edge_eV": {"Γ": [0.0], "L": [1.08, 1.08, 1.01, 1.01], "X": [1.31, 1.31, 1.27], "Δ": [1.39, 1.39, 1.35]}, "splitting_of_top_two_valence_bands_from_its_parents_under_this_strain_eV": 0.032, "small_cells_own_highest_level_above_the_valence_edge_eV": 0.038, "structure_before_relaxing": {"cell_A": [[8.144, 0.0, 0.0], [0.0, 11.518, 0.0], [0.0, 0.0, 8.203]], "symbols": ["Zn", "Se", "Zn", "Se", "Zn", "Te", "Zn", "Se", "Zn", "Se", "Zn", "Se", "Zn", "Se", "Zn", "Te", "Zn", "Se", "Zn", "Se", "Zn", "Se", "Zn", "Se", "Zn", "Se", "Zn", "Te", "Zn", "Te", "Zn", "Te"], "positions_A": [[0.0, 0.0, 1.025], [0.0, 1.44, 3.076], [2.036, 2.88, 3.076], [2.036, 4.319, 1.025], [0.0, 0.0, 5.127], [0.0, 1.44, 7.178], [2.036, 2.88, 7.178], [2.036, 4.319, 5.127], [0.0, 5.759, 1.025], [0.0, 7.199, 3.076], [2.036, 8.638, 3.076], [2.036, 10.078, 1.025], [0.0, 5.759, 5.127], [0.0, 7.199, 7.178], [2.036, 8.638, 7.178], [2.036, 10.078, 5.127], [4.072, 0.0, 1.025], [4.072, 1.44, 3.076], [6.108, 2.88, 3.076], [6.108, 4.319, 1.025], [4.072, 0.0, 5.127], [4.072, 1.44, 7.178], [6.108, 2.88, 7.178], [6.108, 4.319, 5.127], [4.072, 5.759, 1.025], [4.072, 7.199, 3.076], [6.108, 8.638, 3.076], [6.108, 10.078, 1.025], [4.072, 5.759, 5.127], [4.072, 7.199, 7.178], [6.108, 8.638, 7.178], [6.108, 10.078, 5.127]]}, "structure_after_relaxing": {"cell_A": [[8.144, 0.0, 0.0], [0.0, 11.518, 0.0], [0.0, 0.0, 8.215]], "symbols": ["Zn", "Se", "Zn", "Se", "Zn", "Te", "Zn", "Se", "Zn", "Se", "Zn", "Se", "Zn", "Se", "Zn", "Te", "Zn", "Se", "Zn", "Se", "Zn", "Se", "Zn", "Se", "Zn", "Se", "Zn", "Te", "Zn", "Te", "Zn", "Te"], "positions_A": [[0.091, 0.023, 1.124], [0.011, 1.532, 3.047], [2.033, 2.91, 3.077], [2.032, 4.315, 1.059], [-0.001, 0.124, 5.016], [0.011, 1.515, 7.202], [2.121, 3.017, 7.189], [2.031, 4.31, 5.1], [0.002, 5.716, 1.036], [0.02, 7.108, 3.069], [2.041, 8.544, 2.999], [2.042, 10.072, 1.062], [0.01, 5.725, 5.125], [0.028, 7.096, 7.2], [1.944, 8.64, 7.279], [2.039, 10.077, 5.107], [3.988, 0.085, 1.036], [4.06, 1.518, 3.064], [6.11, 2.901, 3.066], [6.112, 4.32, 1.06], [4.068, 0.183, 5.139], [4.056, 1.523, 7.215], [6.019, 2.993, 7.205], [6.109, 4.311, 5.104], [4.071, 5.658, 1.124], [4.047, 7.111, 3.069], [6.099, 8.441, 3.079], [6.105, 10.07, 1.061], [4.06, 5.67, 5.037], [4.057, 7.118, 7.198], [6.217, 8.551, 7.19], [6.101, 10.074, 5.101]]}}, "second_layer": {"material": "Ge0.875Sn0.125", "cell": "one special quasirandom structure of 32 atoms", "unstrained_a_by_Vegards_law_A": 5.761, "mean_strain_in_plane_percent": -0.03, "strain_along_growth_axis_percent": 0.2, "mean_tensile_stress_in_plane_GPa": -0.2, "mean_bond_lengths_A": {"Ge–Ge": 2.466, "Ge–Sn": 2.59, "Sn–Sn": 2.713}, "band_gap_eV": {"HSE06": 0.387, "HSE06 with spin–orbit coupling": 0.272}, "HSE06_valleys_above_conduction_edge_eV": {"Γ": [0.0], "L": [0.23, 0.17, 0.17, 0.17], "Δ": [0.58, 0.57, 0.52], "X": [0.73, 0.67, 0.67]}, "splitting_of_top_two_valence_bands_from_its_parents_under_this_strain_eV": 0.003, "small_cells_own_highest_level_above_the_valence_edge_eV": 0.022, "structure_before_relaxing": {"cell_A": [[8.144, 0.0, 0.0], [0.0, 11.518, 0.0], [0.0, 0.0, 8.149]], "symbols": ["Ge", "Ge", "Ge", "Ge", "Ge", "Ge", "Ge", "Sn", "Ge", "Ge", "Ge", "Ge", "Ge", "Sn", "Ge", "Sn", "Ge", "Ge", "Ge", "Ge", "Ge", "Ge", "Ge", "Ge", "Ge", "Ge", "Ge", "Ge", "Ge", "Ge", "Sn", "Ge"], "positions_A": [[0.0, 0.0, 1.019], [0.0, 1.44, 3.056], [2.036, 2.88, 3.056], [2.036, 4.319, 1.019], [0.0, 0.0, 5.093], [0.0, 1.44, 7.13], [2.036, 2.88, 7.13], [2.036, 4.319, 5.093], [0.0, 5.759, 1.019], [0.0, 7.199, 3.056], [2.036, 8.638, 3.056], [2.036, 10.078, 1.019], [0.0, 5.759, 5.093], [0.0, 7.199, 7.13], [2.036, 8.638, 7.13], [2.036, 10.078, 5.093], [4.072, 0.0, 1.019], [4.072, 1.44, 3.056], [6.108, 2.88, 3.056], [6.108, 4.319, 1.019], [4.072, 0.0, 5.093], [4.072, 1.44, 7.13], [6.108, 2.88, 7.13], [6.108, 4.319, 5.093], [4.072, 5.759, 1.019], [4.072, 7.199, 3.056], [6.108, 8.638, 3.056], [6.108, 10.078, 1.019], [4.072, 5.759, 5.093], [4.072, 7.199, 7.13], [6.108, 8.638, 7.13], [6.108, 10.078, 5.093]]}, "structure_after_relaxing": {"cell_A": [[8.144, 0.0, 0.0], [0.0, 11.518, 0.0], [0.0, 0.0, 8.163]], "symbols": ["Ge", "Ge", "Ge", "Ge", "Ge", "Ge", "Ge", "Sn", "Ge", "Ge", "Ge", "Ge", "Ge", "Sn", "Ge", "Sn", "Ge", "Ge", "Ge", "Ge", "Ge", "Ge", "Ge", "Ge", "Ge", "Ge", "Ge", "Ge", "Ge", "Ge", "Sn", "Ge"], "positions_A": [[0.001, 0.001, 1.041], [-0.014, 1.463, 3.032], [2.05, 2.785, 2.978], [2.051, 4.264, 1.055], [-0.065, 0.1, 5.085], [-0.032, 1.439, 7.175], [2.033, 2.806, 7.231], [2.045, 4.277, 5.075], [-0.003, 5.632, 1.118], [-0.034, 7.191, 3.019], [2.034, 8.558, 2.979], [2.057, 10.085, 1.043], [-0.084, 5.738, 4.987], [0.053, 7.116, 7.168], [2.131, 8.627, 7.238], [2.052, 10.09, 5.092], [4.077, 0.022, 1.055], [4.084, 1.462, 3.031], [6.088, 2.881, 3.045], [6.093, 4.291, 1.04], [4.138, 0.122, 5.072], [4.101, 1.442, 7.175], [6.107, 2.904, 7.162], [6.085, 4.304, 5.085], [4.077, 5.713, 1.04], [4.101, 7.201, 3.032], [6.106, 8.672, 3.037], [6.098, 10.178, 1.12], [4.138, 5.816, 5.09], [4.038, 7.127, 7.179], [6.034, 8.754, 7.147], [6.095, 10.191, 4.99]]}}, "superlattice_before_relaxing": {"cell_A": [[8.144, 0.0, 0.0], [0.0, 11.518, 0.0], [0.0, 0.0, 32.756]], "symbols": ["Zn", "Se", "Zn", "Se", "Zn", "Te", "Zn", "Se", "Zn", "Se", "Zn", "Se", "Zn", "Se", "Zn", "Te", "Zn", "Se", "Zn", "Se", "Zn", "Se", "Zn", "Se", "Zn", "Se", "Zn", "Te", "Zn", "Te", "Zn", "Te", "Zn", "Se", "Zn", "Se", "Zn", "Te", "Zn", "Se", "Zn", "Se", "Zn", "Se", "Zn", "Se", "Zn", "Te", "Zn", "Se", "Zn", "Se", "Zn", "Se", "Zn", "Se", "Zn", "Se", "Zn", "Te", "Zn", "Te", "Zn", "Te", "Ge", "Ge", "Ge", "Ge", "Ge", "Ge", "Ge", "Sn", "Ge", "Ge", "Ge", "Ge", "Ge", "Sn", "Ge", "Sn", "Ge", "Ge", "Ge", "Ge", "Ge", "Ge", "Ge", "Ge", "Ge", "Ge", "Ge", "Ge", "Ge", "Ge", "Sn", "Ge", "Ge", "Ge", "Ge", "Ge", "Ge", "Ge", "Ge", "Sn", "Ge", "Ge", "Ge", "Ge", "Ge", "Sn", "Ge", "Sn", "Ge", "Ge", "Ge", "Ge", "Ge", "Ge", "Ge", "Ge", "Ge", "Ge", "Ge", "Ge", "Ge", "Ge", "Sn", "Ge"], "positions_A": [[0.091, 0.023, 1.124], [0.011, 1.532, 3.047], [2.033, 2.91, 3.077], [2.032, 4.315, 1.059], [8.143, 0.124, 5.016], [0.011, 1.515, 7.202], [2.121, 3.017, 7.189], [2.031, 4.31, 5.1], [0.002, 5.716, 1.036], [0.02, 7.108, 3.069], [2.041, 8.544, 2.999], [2.042, 10.072, 1.062], [0.01, 5.725, 5.125], [0.028, 7.096, 7.2], [1.944, 8.64, 7.279], [2.039, 10.077, 5.107], [3.988, 0.085, 1.036], [4.06, 1.518, 3.064], [6.11, 2.901, 3.066], [6.112, 4.32, 1.06], [4.068, 0.183, 5.139], [4.056, 1.523, 7.215], [6.019, 2.993, 7.205], [6.109, 4.311, 5.104], [4.071, 5.658, 1.124], [4.047, 7.111, 3.069], [6.099, 8.441, 3.079], [6.105, 10.07, 1.061], [4.06, 5.67, 5.037], [4.057, 7.118, 7.198], [6.217, 8.551, 7.19], [6.101, 10.074, 5.101], [0.091, 0.023, 9.339], [0.011, 1.532, 11.261], [2.033, 2.91, 11.292], [2.032, 4.315, 9.274], [8.143, 0.124, 13.231], [0.011, 1.515, 15.417], [2.121, 3.017, 15.403], [2.031, 4.31, 13.314], [0.002, 5.716, 9.251], [0.02, 7.108, 11.284], [2.041, 8.544, 11.213], [2.042, 10.072, 9.277], [0.01, 5.725, 13.339], [0.028, 7.096, 15.415], [1.944, 8.64, 15.494], [2.039, 10.077, 13.322], [3.988, 0.085, 9.251], [4.06, 1.518, 11.279], [6.11, 2.901, 11.28], [6.112, 4.32, 9.275], [4.068, 0.183, 13.354], [4.056, 1.523, 15.43], [6.019, 2.993, 15.42], [6.109, 4.311, 13.319], [4.071, 5.658, 9.339], [4.047, 7.111, 11.284], [6.099, 8.441, 11.294], [6.105, 10.07, 9.276], [4.06, 5.67, 13.251], [4.057, 7.118, 15.413], [6.217, 8.551, 15.404], [6.101, 10.074, 13.316], [0.001, 0.001, 17.47], [8.13, 1.463, 19.462], [2.05, 2.785, 19.407], [2.051, 4.264, 17.484], [8.079, 0.1, 21.515], [8.113, 1.439, 23.605], [2.033, 2.806, 23.66], [2.045, 4.277, 21.505], [8.141, 5.632, 17.547], [8.111, 7.191, 19.448], [2.034, 8.558, 19.409], [2.057, 10.085, 17.473], [8.061, 5.738, 21.417], [0.053, 7.116, 23.598], [2.131, 8.627, 23.667], [2.052, 10.09, 21.522], [4.077, 0.022, 17.485], [4.084, 1.462, 19.461], [6.088, 2.881, 19.475], [6.093, 4.291, 17.469], [4.138, 0.122, 21.501], [4.101, 1.442, 23.605], [6.107, 2.904, 23.592], [6.085, 4.304, 21.514], [4.077, 5.713, 17.47], [4.101, 7.201, 19.462], [6.106, 8.672, 19.467], [6.098, 10.178, 17.549], [4.138, 5.816, 21.519], [4.038, 7.127, 23.609], [6.034, 8.754, 23.576], [6.095, 10.191, 21.419], [0.001, 0.001, 25.634], [8.13, 1.463, 27.625], [2.05, 2.785, 27.571], [2.051, 4.264, 25.648], [8.079, 0.1, 29.678], [8.113, 1.439, 31.768], [2.033, 2.806, 31.824], [2.045, 4.277, 29.668], [8.141, 5.632, 25.711], [8.111, 7.191, 27.612], [2.034, 8.558, 27.572], [2.057, 10.085, 25.636], [8.061, 5.738, 29.58], [0.053, 7.116, 31.761], [2.131, 8.627, 31.831], [2.052, 10.09, 29.685], [4.077, 0.022, 25.648], [4.084, 1.462, 27.625], [6.088, 2.881, 27.638], [6.093, 4.291, 25.633], [4.138, 0.122, 29.665], [4.101, 1.442, 31.768], [6.107, 2.904, 31.755], [6.085, 4.304, 29.678], [4.077, 5.713, 25.633], [4.101, 7.201, 27.625], [6.106, 8.672, 27.63], [6.098, 10.178, 25.713], [4.138, 5.816, 29.683], [4.038, 7.127, 31.772], [6.034, 8.754, 31.74], [6.095, 10.191, 29.583]]}, "superlattice_after_relaxing": {"cell_A": [[8.144, 0.0, 0.0], [0.0, 11.518, 0.0], [0.0, 0.0, 32.756]], "symbols": ["Zn", "Se", "Zn", "Se", "Zn", "Te", "Zn", "Se", "Zn", "Se", "Zn", "Se", "Zn", "Se", "Zn", "Te", "Zn", "Se", "Zn", "Se", "Zn", "Se", "Zn", "Se", "Zn", "Se", "Zn", "Te", "Zn", "Te", "Zn", "Te", "Zn", "Se", "Zn", "Se", "Zn", "Te", "Zn", "Se", "Zn", "Se", "Zn", "Se", "Zn", "Se", "Zn", "Te", "Zn", "Se", "Zn", "Se", "Zn", "Se", "Zn", "Se", "Zn", "Se", "Zn", "Te", "Zn", "Te", "Zn", "Te", "Ge", "Ge", "Ge", "Ge", "Ge", "Ge", "Ge", "Sn", "Ge", "Ge", "Ge", "Ge", "Ge", "Sn", "Ge", "Sn", "Ge", "Ge", "Ge", "Ge", "Ge", "Ge", "Ge", "Ge", "Ge", "Ge", "Ge", "Ge", "Ge", "Ge", "Sn", "Ge", "Ge", "Ge", "Ge", "Ge", "Ge", "Ge", "Ge", "Sn", "Ge", "Ge", "Ge", "Ge", "Ge", "Sn", "Ge", "Sn", "Ge", "Ge", "Ge", "Ge", "Ge", "Ge", "Ge", "Ge", "Ge", "Ge", "Ge", "Ge", "Ge", "Ge", "Sn", "Ge"], "positions_A": [[0.11, 0.044, 0.966], [0.025, 1.398, 3.047], [2.049, 2.76, 3.147], [2.071, 4.128, 1.088], [8.144, -0.026, 5.006], [0.01, 1.364, 7.201], [2.119, 2.864, 7.196], [2.035, 4.189, 5.133], [0.01, 5.53, 1.124], [0.026, 6.934, 3.155], [2.044, 8.37, 2.992], [2.068, 9.981, 1.083], [0.01, 5.588, 5.204], [0.027, 6.966, 7.253], [1.944, 8.505, 7.27], [2.039, 9.923, 5.089], [3.988, 0.088, 1.036], [4.054, 1.378, 3.165], [6.1, 2.729, 3.099], [6.082, 4.162, 1.069], [4.069, 0.019, 5.198], [4.059, 1.382, 7.242], [6.024, 2.85, 7.194], [6.111, 4.18, 5.109], [4.07, 5.639, 0.916], [4.048, 6.931, 3.021], [6.102, 8.255, 3.105], [6.107, 10.083, 1.24], [4.064, 5.546, 5.031], [4.059, 6.982, 7.205], [6.218, 8.415, 7.216], [6.105, 9.916, 5.118], [0.089, -0.107, 9.357], [0.013, 1.401, 11.286], [2.037, 2.782, 11.28], [2.034, 4.177, 9.269], [8.144, -0.027, 13.247], [0.007, 1.437, 15.43], [2.143, 2.995, 15.453], [2.032, 4.175, 13.289], [-0.001, 5.565, 9.278], [0.016, 6.971, 11.295], [2.039, 8.4, 11.182], [2.041, 9.94, 9.259], [0.001, 5.572, 13.335], [0.002, 7.036, 15.374], [1.914, 8.623, 15.536], [2.039, 9.931, 13.276], [3.988, -0.049, 9.264], [4.057, 1.384, 11.286], [6.105, 2.761, 11.269], [6.11, 4.174, 9.265], [4.066, 0.025, 13.34], [4.065, 1.402, 15.407], [6.001, 2.972, 15.471], [6.104, 4.17, 13.292], [4.074, 5.519, 9.349], [4.049, 6.972, 11.304], [6.098, 8.311, 11.307], [6.104, 9.94, 9.295], [4.063, 5.533, 13.283], [4.065, 7.091, 15.424], [6.228, 8.589, 15.556], [6.101, 9.934, 13.33], [-0.022, -0.025, 17.662], [8.114, 1.609, 19.497], [2.034, 2.924, 19.325], [2.048, 4.409, 17.387], [8.081, 0.254, 21.544], [8.114, 1.598, 23.614], [2.03, 2.966, 23.657], [2.052, 4.381, 21.463], [8.125, 5.772, 17.54], [8.103, 7.386, 19.412], [2.04, 8.727, 19.427], [2.012, 10.118, 17.404], [8.069, 5.855, 21.341], [0.059, 7.245, 23.534], [2.128, 8.77, 23.676], [2.051, 10.244, 21.541], [4.087, -0.024, 17.514], [4.094, 1.598, 19.383], [6.098, 3.042, 19.466], [6.09, 4.38, 17.417], [4.128, 0.29, 21.465], [4.096, 1.603, 23.579], [6.108, 3.056, 23.597], [6.079, 4.44, 21.517], [4.085, 5.748, 17.707], [4.104, 7.385, 19.539], [6.093, 8.857, 19.481], [6.125, 10.103, 17.388], [4.128, 5.947, 21.541], [4.031, 7.266, 23.614], [6.034, 8.886, 23.554], [6.088, 10.364, 21.426], [-0.0, 0.148, 25.619], [8.129, 1.608, 27.601], [2.049, 2.928, 27.57], [2.049, 4.42, 25.648], [8.081, 0.265, 29.651], [8.126, 1.482, 31.791], [2.036, 2.839, 31.695], [2.043, 4.466, 29.648], [8.139, 5.792, 25.682], [8.108, 7.349, 27.591], [2.037, 8.706, 27.578], [2.054, 10.234, 25.64], [8.06, 5.925, 29.582], [0.056, 7.104, 31.891], [2.12, 8.639, 31.73], [2.048, 10.253, 29.687], [4.079, 0.167, 25.614], [4.087, 1.603, 27.598], [6.09, 3.028, 27.64], [6.093, 4.443, 25.636], [4.136, 0.283, 29.65], [4.093, 1.484, 31.812], [6.11, 2.914, 31.646], [6.089, 4.475, 29.671], [4.077, 5.861, 25.629], [4.106, 7.354, 27.602], [6.105, 8.83, 27.609], [6.101, 10.321, 25.685], [4.14, 5.988, 29.652], [4.038, 7.155, 31.806], [6.051, 8.736, 31.572], [6.097, 10.36, 29.556]]}, "run_times": ["r²SCAN+rVV10 relaxation of a strained layer in VASP, 2 runs (32 atoms): 1,359 to 2,692 s each on 16 vCPUs (AMD EPYC).", "r²SCAN and HSE06 levels of a strained layer in VASP, 2 runs (32 atoms): 1,548 to 4,947 s each on 16 vCPUs (AMD EPYC).", "r²SCAN levels of a strained layer, without and with spin–orbit coupling, in VASP, 2 runs (32 atoms): 627 to 790 s each on 16 vCPUs (AMD EPYC).", "r²SCAN relaxation of the superlattice in VASP (128 atoms): 3,800 s on 60 vCPUs (AMD EPYC)."]}